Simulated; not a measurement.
{"formula": "Sc2Zn15Ga2", "space_group": "R-3m", "property": "orbital make-up of the electronic states", "method": {"name": "r²SCAN, with Löwdin's projections of the states", "program": "our DFT code", "known_error": "In our tests on 61 crystals, our DFT code and VASP agreed within 0.05 eV on a centre and 1 point on a share nine times in ten, but another choice of orbitals often changes a share by 10 to 60% of itself, and typically moves a centre by 0.1 eV, or by 0.3 for an early metal's d and 0.7 for a metal's p."}, "notes": ["Our DFT code projects the states on free atoms' orbitals, made orthogonal by Löwdin's method, and our own script averages over energy, so counts and shares are approximate.", "A shell's centre is the mean energy of the middle 80% of its filled states, over all its element's atoms, and its marks are the means around their 10% and 90% points. Its count includes its share of the bonds, so a formally empty shell has one too.", "In our tests against measurement (in arXiv:1505.05245 and arXiv:2007.11150), r²SCAN put the d states of Zn and Cd 1.6 to 3.2 eV too high.", "Energies are from the Fermi level, and states are counted down to −17 eV. A shell may have gaps between its marks, so its centre is a mean and needn't be a level. Weight in a distant band can pull a mark far out, and the centre too.", "Densities of states are of both spins, and are converged to about 5%, except beside narrow peaks and in dips. Those at the Fermi level are averaged over about 0.1 eV, so beside a steep edge they take in its tail.", "The d shell of Sc is wide enough to take in part of the neighbours' states, so its weight in the filled states and at the Fermi level can be too high."], "caution": "Some of these results are doubtful; see the notes after them.", "structure": {"cell": {"a": 8.845, "c": 12.741}, "sites": [["Sc", "6c", 0, 0, 0.3314], ["Zn", "9d", 0.5, 0, 0.5], ["Zn", "18f", 0.3165, 0, 0], ["Zn", "18h", 0.1606, 0.8394, 0.4911], ["Ga", "6c", 0, 0, 0.0992]], "relaxed_in": "r²SCAN", "starting_structure": "a calculated one from the Alexandria database"}, "values": {"filled_shells": {"Sc 3d": {"electrons_per_atom": 2.3, "centre_eV": -1.85, "lower_mark_eV": -5.9, "upper_mark_eV": -0.4}, "Zn 3d": {"electrons_per_atom": 10.0, "centre_eV": -8.09, "lower_mark_eV": -8.8, "upper_mark_eV": -7.5}, "Ga 4s": {"electrons_per_atom": 1.4, "centre_eV": -6.98, "lower_mark_eV": -10.6, "upper_mark_eV": -2.8}, "Ga 4p": {"electrons_per_atom": 3.2, "centre_eV": -4.03, "lower_mark_eV": -8.9, "upper_mark_eV": -1.1}}, "states_at_the_fermi_level_per_eV_per_atom": 0.24, "mean_states_per_eV_per_atom_in_ranges_from_the_fermi_level": {"−1.5 to 0 eV": 0.28, "−0.3 to 0 eV": 0.21, "0 to 0.3 eV": 0.24, "0 to 1.5 eV": 0.36}, "shares_at_the_fermi_level_percent": {"Sc 3d": 34, "Ga 4p": 8, "Zn 3d": 2, "Ga 4s": 2, "the rest": 54}, "states_at_the_fermi_level_per_eV_per_atom_of_its_element": {"Sc 3d": 0.77, "Zn 3d": 0.006, "Ga 4s": 0.041, "Ga 4p": 0.19}}, "ground_state": {"method": "r²SCAN", "program": "our DFT code", "energy_above_hull_meV_per_atom": 18, "magnetic_order": "none"}, "notes_on_the_results": {"notes": ["Within 1.5 eV of the Fermi level the density of states, per eV and atom and averaged over about 0.1 eV, is highest (0.75) at the upper end of that range. Within 1.5 eV of the Fermi level it is lowest (0.18) at −0.30 eV.", "The rest of the states lies in shells that aren't named, such as most elements' outer s, or in no orbital, as between the atoms. At the Fermi level it is so large that the named shells are a poor description. Most metals' empty p shells aren't projected on, so their neighbours' counts and shares take in part of that weight."]}, "run_times": {"this_property": ["Our DFT code, r²SCAN single point with density of states (19 atoms, 6×6×6 k-mesh, 10×10×10 k-mesh for the density of states): 49 s on 16 vCPUs (Intel Xeon)."]}}